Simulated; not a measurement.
{"step": "CH3NC* + O* → CH2NC* + OH*", "face": "Ru(0001)", "about": "Part of a network of reactions for the thermal atomic layer deposition of Ru on itself. The slab was cut from the crystal at rev-vdW-DF2's lattice (a = 2.711, c = 4.276 Å), and is 6.4 Å thick, with its lowest 50% of atoms held. In rev-vdW-DF2's tests of this slab with Cl, CO and an adatom, a finer k-mesh than the energies' moved an energy of adsorption by up to 0.01 eV (0.5%), a wider cell (where the site was the same) by 0.01 eV (0.6%), and more held layers by 0.07 eV (3.3%), where the percentages are of those energies' mean size.", "method": "Plane-wave PAW DFT in our DFT code. rev-vdW-DF2 made the structures and vibrations, from starts that learned potentials proposed, and r²SCAN+rVV10, optB88-vdW and RPBE are single points on those structures. optB88-vdW is close kin to rev-vdW-DF2, so their agreement shows little, and RPBE has no dispersion, so it binds large fragments too weakly. A star marks what is adsorbed. Each fragment is alone in its cell on a clean face, where a film that grows is crowded and rough. Energies are electronic, with no zero-point energy unless they say so. The slab is Ru64, with its lowest 32 atoms held, in a cell of 1.02 nm² by 25 Å, with a dipole correction. Its k-mesh is 2×2 shifted for structures and 3×3 shifted for energies, which are extrapolated from a Gaussian smearing of 0.2 eV. Each energy had a search for lower electronic states. rev-vdW-DF2's also tested for a magnet, and the other methods have spin only where it found one. Wavenumbers are with the slab held still, so by the reduced mass the stretch of a bond to one of its atoms is too low, by up to about half where that atom is much the lighter. Reactants and products are each at their lowest found, and apart, from runs that aren't among those timed here. Atoms count as bonded within 1.22 times the sum of their covalent radii plus 0.1 Å, and hollows of different stacking aren't told apart.", "search": "The learned potential PET-MAD began 18 scans and 40 guesses with the bonds half made, and refined the lowest, which it also tried at 24 other places. Another learned potential climbed from 32 copies of the lowest tops. DFT tried 3 of the lowest paths, and a lower one may exist. Moves between sites and conformers are taken to be faster than the step. One calculator jumped between all these structures, which is the likely cause of any warning on its trajectory's energy.", "known_errors": ["Against 15 barriers of small molecules on Ru, Rh, Ir and NiAl, derived from measurements (three are those of functionals that match molecular beams, one of them RPBE), the mean absolute error was 0.41 eV (46% of the mean size) in rev-vdW-DF2, 0.50 (55%) in r²SCAN+rVV10, 0.35 (39%) in optB88-vdW and 0.16 (18%) in RPBE. On average rev-vdW-DF2 put the 7 from the gas 0.56 eV (77%) too low, the 5 splittings on the surface 0.29 eV (31%) too low and the 3 recombinations 0.28 eV (22%) too high. In rev-vdW-DF2, 29 differences between them of over 0.2 eV (0.87 on average) were 58% off, and 86% had the right sign. So rev-vdW-DF2 missed our pass mark (0.2 eV and 25%, with differences under 50% off and 85% right in sign). RPBE met it. Trends between faces are barely tested. No measured case had a halogen, a precursor or a large ligand, or was on Mo or a silicide.", "A random 162 steps were searched again on PET-MAD alone, about three times as hard and from another seed. In rev-vdW-DF2 its top was over 0.1 eV lower (about 14% of a typical barrier) in 24, and that much higher in 11. Only 10 of the lower ones were converged saddles that lead to the products, and those were at most 0.5 eV lower.", "As a test of the program alone, VASP made r²SCAN+rVV10 single points on the same structures for 1099 steps of smaller fragments without spin. Its barriers differed from our DFT code's by a mean 0.004 eV (0.6% of their mean size), and by at most 0.03."], "outcome": "The top is a saddle that was converged on DFT's forces, with a negative curvature along its mode. DFT relaxations from its two sides gave the structures before and after it. Those could stop at 0.05 eV/Å, so either may be a shelf and no true minimum.", "top_above_the_reactants_eV": {"rev-vdW-DF2": 1.31, "r²SCAN+rVV10": 1.4, "optB88-vdW": 1.38, "RPBE": 1.45, "range": "0.14 eV, 10% of their mean size (0.09 eV without RPBE)"}, "reaction_energy_eV": {"rev-vdW-DF2": 0.72, "r²SCAN+rVV10": 0.78, "optB88-vdW": 0.76, "RPBE": 0.75, "range": "0.06 eV, 8% of their mean size (0.06 eV without RPBE)", "signs": "agree"}, "rates": {"about": "By transition-state theory, at kT/h over the highest in free energy of the top and the two sides, with no tunnelling, diffusion or count of equivalent paths. Where two fragments meet, a constant is per site, and is to be multiplied by both coverages. The adsorbate's atoms vibrate harmonically on a rigid slab, with imaginary modes and those under 50 cm⁻¹ raised to that, which understates the entropy of what is loosely bound.", "°C": [200, 300, 400], "forward": {"rev-vdW-DF2_zero_point_change_to_the_top_eV": -0.13, "rev-vdW-DF2_prefactor_over_the_top_at_300_°C_per_s": "1.3e+12", "log10_rate_constant_per_s": {"rev-vdW-DF2": [-0.5, 1.7, 3.3], "r²SCAN+rVV10": [-1.4, 1.0, 2.6], "optB88-vdW": [-1.2, 1.1, 2.8], "RPBE": [-2.0, 0.5, 2.2], "range": [1.5, 1.2, 1.1], "range_without_RPBE": [0.9, 0.7, 0.7]}}, "backward": {"rev-vdW-DF2_zero_point_change_to_the_top_eV": -0.11, "rev-vdW-DF2_prefactor_over_the_top_at_300_°C_per_s": "1.3e+12", "log10_rate_constant_per_s": {"rev-vdW-DF2": [6.9, 7.8, 8.4], "r²SCAN+rVV10": [6.7, 7.6, 8.3], "optB88-vdW": [6.6, 7.6, 8.2], "RPBE": [5.8, 6.9, 7.6], "range": [1.1, 0.9, 0.8], "range_without_RPBE": [0.3, 0.2, 0.2]}}}, "in_rev-vdW-DF2": {"apart": {"CH3NC*": "C to 3 Ru; N to 1 Ru", "O*": "O to 3 Ru", "CH2NC*": "C to 3 Ru; N to 1 Ru", "OH*": "O to 3 Ru"}, "along_the_path": {"before": {"eV_against_the_top_on_the_structures_mesh": -1.18, "parting_C3–H4_Å": 1.1, "forming_H4–O7_Å": 2.46, "bonded": "C to 3 Ru; N to 1 Ru; O to 3 Ru"}, "top": {"eV_against_the_top_on_the_structures_mesh": 0.0, "parting_C3–H4_Å": 1.49, "forming_H4–O7_Å": 1.15, "bonded": "C to 3 Ru; N to 1 Ru; O to 3 Ru"}, "after": {"eV_against_the_top_on_the_structures_mesh": -0.44, "parting_C3–H4_Å": 3.19, "forming_H4–O7_Å": 0.97, "bonded": "C to 3 Ru; N to 1 Ru; O to 3 Ru"}}, "at_the_top": {"bonds_to_the_slab_Å": {"C1–Ru(s)": [1.95, 2.06, 2.13], "N2–Ru(s)": [2.13], "O7–Ru(s)": [2.08, 2.1, 2.16]}, "own_bonds_Å": {"C1–N2": 1.32, "N2–C3": 1.36, "C3–H5": 1.1, "C3–H6": 1.09, "H4–O7": 1.15}, "bader_charge_e": -1.16, "bader_charges_e": {"C1": 0.08, "N2": -1.17, "C3": 0.33, "H4": 0.43, "H5": 0.06, "H6": 0.06, "O7": -0.96}, "work_function_eV": {"clean": 5.3, "with_it": 4.67}, "d_band_centre_of_the_bonded_atoms_when_clean_eV": -1.46, "largest_move_of_a_slab_atom_Å": 0.13, "wavenumbers_cm-1": "1223i 138 188 286 294 313 400 419 424 543 549 617 977 1085 1131 1147 1297 1421 1445 2984 3107", "structure_Å": "C1 0.00 0.00 1.30; N2 -0.31 1.02 2.08; C3 -1.14 1.05 3.15; H4 -2.32 0.56 2.40; H5 -1.05 0.21 3.86; H6 -1.36 2.04 3.56; O7 -2.86 0.20 1.44; Ru(s) -1.52 -0.73 0.11; Ru(s) 1.31 -0.73 0.06; Ru(s) -0.12 1.75 0.09; Ru(s) -4.23 -0.70 0.04; Ru(s) -2.88 1.72 0.01"}}, "run_times": ["a search for a fragment's poses with the learned potential PET-MAD (70 atoms): 401 s on 16 vCPUs (AMD EPYC).", "a search for a step's saddles with the learned potential PET-MAD (71 atoms): 943 s on 16 vCPUs (AMD EPYC).", "rev-vdW-DF2 search for a saddle and its ends in our DFT code, with the learned potential PET-MAD choosing the steps (71 atoms): 948 s on 16 vCPUs (AMD EPYC).", "rev-vdW-DF2 relaxation of a slab in our DFT code (64 atoms): 29 s on 16 vCPUs (AMD EPYC).", "rev-vdW-DF2 single point on a slab in our DFT code, with a search for lower electronic states, 3 runs (64 to 71 atoms): 18 to 383 s each on 16 vCPUs (AMD EPYC).", "r²SCAN+rVV10 single point on a slab in our DFT code, with a search for lower electronic states, 2 runs (64 to 71 atoms): 115 to 266 s each on 16 vCPUs (AMD EPYC).", "optB88-vdW single point on a slab in our DFT code, with a search for lower electronic states, 2 runs (64 to 71 atoms): 35 to 96 s each on 16 vCPUs (AMD EPYC).", "RPBE single point on a slab in our DFT code, with a search for lower electronic states, 2 runs (64 to 71 atoms): 31 to 63 s each on 16 vCPUs (AMD EPYC).", "searches for saddles and their ends with a learned potential, and not DFT (71 atoms): 6 s on one shared H100.", "rev-vdW-DF2 force constants of an adsorbate by finite differences in our DFT code, 2 runs (71 atoms): 470 to 476 s each on 16 vCPUs (AMD EPYC)."]}